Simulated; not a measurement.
{"formula": "Y3Ir2", "space_group": "R-3c", "property": "relaxed structure and formation energy", "method": {"name": "r²SCAN", "program": "our DFT code", "known_error": "On alloys and other crystals with few anions or none in our tests, it missed measured formation enthalpies by 0.05 eV per atom and volumes by 1.5% on average. Its competing phases and elements may have used any of our builds. Put on one zero, their energies agreed within 0.13 meV per atom in nine of ten, but about one magnetic run in fifty ended in another state."}, "notes": ["A learned potential took the relaxation's first steps, and DFT finished it. No distortion of lower symmetry was looked for, except any that an order of spins or orbitals brings, so the crystal may be unstable against one.", "The values with spin–orbit coupling rest on a further run, with no atom moved. All the others leave it out. In our tests on six compounds, our DFT code and VASP differed by 0.01 eV per atom on average in the coupling's effect on the formation energy.", "The hull is built from a list of measured and predicted phases of these elements, in the same method. Most of those were relaxed by a learned potential and then loosely by DFT, which in a few left the potential's cell as it was.", "In our tests the cohesive energies of 22 transition metals missed by 0.4 eV per atom on average, and a compound carries its elements' errors in proportion.", "The states at the Fermi level are averaged over about 0.1 eV.", "The formation energy is relative to hcp Y (ferromagnetic in r²SCAN, unlike the real metal; the moments lower that metal by about 40 meV per Y atom) and fcc Ir."], "caution": "Some of these results are doubtful; see the notes after them.", "values": {"formation_energy_eV_per_atom": -0.732, "energy_above_hull_meV_per_atom": 113, "cohesive_energy_eV_per_atom": 6.05, "band_gap_eV": 0.0, "states_at_fermi_level_per_eV_per_atom": 0.5, "unenhanced_sommerfeld_coefficient_mJ_per_K2_per_mol_of_atoms": 1.18, "density_g_per_cm3": 8.37, "volume_Å3_per_atom": 25.85, "magnetic_order": "none", "formation_energy_with_spin_orbit_eV_per_atom": -0.696, "band_gap_with_spin_orbit_eV": 0.0, "states_at_fermi_level_with_spin_orbit_per_eV_per_atom": 0.51, "dimensions_of_bonding": 3, "is_polar": false, "nearest_neighbours_Å": {"Y–Ir": 2.8}, "neighbours": {"Y": "4 Ir (2 at 2.80 and 2 at 2.81 Å)", "Ir": "6 Y (3 at 2.80 and 3 at 2.81 Å) and 1 Ir at 2.93 Å"}, "shortest_distances_of_other_pairs_Å": {"Y–Y": 3.86}, "lowest_mixture_of_other_formulas": [{"formula": "Y5Ir3", "space_group": "P4/ncc", "share_of_atoms": 0.533, "formation_energy_eV_per_atom": -0.832, "structure_is_from": "the Materials Project"}, {"formula": "Y4Ir3", "space_group": "R-3m", "share_of_atoms": 0.467, "formation_energy_eV_per_atom": -0.859, "structure_is_from": "Alexandria"}], "energy_above_that_mixture_meV_per_atom": 113}, "measured": ["Measured on Ir2Y3 (I4/mcm): band gap 0 eV (a metal, no gap)."], "structure": {"cell": {"a": 6.905, "c": 18.78}, "sites": [["Y", "18e", 0.3464, 0, 0.25], ["Ir", "12c", 0, 0, 0.172]], "relaxed_in": "r²SCAN", "before_relaxation": {"source": "a guess, made by putting other elements into a known structure and scaling its cell", "space_group": "R-3c", "cell": {"a": 6.907, "c": 19.113}, "sites": [["Y", "18e", 0.3324, 0, 0.25], ["Ir", "12c", 0, 0, 0.1683]]}}, "notes_on_the_results": {"notes": ["Another structure of this formula, one built by analogy with a form of La₃Ir₂, in space group R-3, lies 93 meV per atom below the crystal. That structure has a formation energy of −0.825 eV per atom and 23.4 Å³ per atom, and is listed with 15 atoms in its primitive cell. On its own mesh of k-points, that structure's gap is zero in r²SCAN.", "Another structure of this formula, one from the Materials Project in space group I4/mcm, lies 91 meV per atom below the crystal.", "No lower state came from starting with parallel spins."]}, "run_times": {"relaxation_and_ground_state": ["The learned potential PET-MAD, first guess at the structure, which DFT may not use (10 atoms): 13 s on 4 vCPUs (AMD EPYC).", "Our DFT code, r²SCAN single point, 5 runs (10 atoms): from 8 s (5×5×5 k-mesh, light settings) to 35 s (7×7×7 k-mesh) on 4 vCPUs, summing to 1.7 min.", "Our DFT code, r²SCAN relaxation (10 atoms, 196 k-points, 5 steps): 9 s on 16 vCPUs (Intel Xeon).", "Our DFT code, r²SCAN single point with band energies (10 atoms, 6×6×6 k-mesh, bands at 94 k-points): 15 s on 16 vCPUs (Intel Xeon).", "Our DFT code, r²SCAN single point with density of states (10 atoms, 108 k-points, 864-point k-mesh for the density of states): 12 s on 16 vCPUs (Intel Xeon).", "Our DFT code, r²SCAN+SOC single point with density of states (10 atoms, 108 k-points, 864-point k-mesh for the density of states): 37 s on 16 vCPUs (Intel Xeon).", "Together these used 27 vCPU-minutes."]}}